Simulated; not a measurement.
{"formula": "Mg4In2N", "space_group": "I4_1/amd", "property": "phonon-limited electrical resistivity", "method": {"name": "Harmonic phonons and their coupling to the electrons by linear response in r²SCAN, without spin–orbit coupling, and then the Boltzmann equation, whose result our own script scales to the converged plasma energy", "program": "dft", "known_error": "In our tests it gave 0.35 to 1.6 times the measured resistivities of 37 compounds, and typically 0.85 times."}, "notes": ["The mesh of phonons stands for a supercell 13 Å wide. The electrons' smearing of 0.4 eV, with which the phonons were calculated, can hide a weak charge-density wave. For the sums over the Fermi surface, the phonons and their coupling were interpolated onto a much denser mesh.", "The resistivity that is given without an axis is the inverse of the conductivity's mean over directions, the mean free path is a mean too, and the plasma energy a root mean square.", "In our tests on 20 superconductors, λ in r²SCAN was typically 1.5 times the value inferred from experiment."], "caution": "Some of these results are doubtful; see the notes after them.", "structure": {"origin_choice": 2, "cell": {"a": 4.393, "c": 26.34}, "sites": [["Mg", "8e", 0, 0.25, 0.1231], ["Mg", "8e", 0, 0.25, 0.7945], ["In", "8e", 0, 0.25, 0.2875], ["N", "4a", 0, 0.75, 0.125]], "relaxed_in": "r²SCAN", "starting_structure": "a calculated one, made by putting other elements into a structure from the Materials Project or the Crystallography Open Database and relaxing it with the learned potential PET-OMat"}, "values": {"resistivity_300K_microohm_cm": 12, "resistivity_by_axis_300K_microohm_cm": {"a": 8.3, "c": 67}, "resistivity_rise_300K_percent_per_K": 0.38, "resistivity_77K_microohm_cm": 1.7, "resistivity_of_8nm_wire_along_best_of_three_axes_300K_microohm_cm": 27, "current_weighted_mean_free_path_300K_nm": 28, "drude_lifetime_300K_fs": 30, "electronic_thermal_conductivity_by_wiedemann_franz_300K_W_per_m_K": 63, "plasma_energy_eV": 3.8, "plasma_energy_by_axis_eV": {"a": 4.5, "c": 1.5}, "root_mean_square_fermi_speed_1e6_m_per_s": 0.84, "states_of_both_spins_at_fermi_level_per_eV_per_atom": 0.14, "electron_phonon_coupling_lambda": 0.16, "transport_electron_phonon_coupling": 0.15, "phonon_energy_below_which_half_of_the_transport_coupling_lies_meV": 16, "phonon_energy_below_which_half_of_the_resistivity_at_77K_lies_meV": 12}, "ground_state": {"method": "r²SCAN", "program": "dft", "energy_above_hull_meV_per_atom": 14, "magnetic_order": "none"}, "notes_on_the_results": {"notes": ["In μΩ cm, the resistivity is 1207 times the transport coupling, λ_tr, over the square of the plasma energy in eV, times 0.93 for how fully 300 K excites the phonons, and times 0.98 for the rest: the current favours the states that scatter least, and the bands change within kT of the Fermi level. The rise with temperature and the value at 77 K are by Ziman's formula, which at 77 K lay 10 to 80% above the full Boltzmann equation in our tests.", "The wire is a square one along a, the best of three directions at right angles, whose walls scatter every electron diffusely. Wires in other directions may differ: in our two tests on cubic metals, they gave up to 7% more in NiAl, and about twice as much in ReO₃.", "The mean free path isn't scaled to the converged plasma energy, and its convergence with the mesh for the Fermi surface wasn't checked. With an eighth of the points on the mesh for the Fermi surface, the resistivity comes out within 1%, and the wire's differs by 1%. The full mesh's density of states is within 3% of the converged one. The phonons' own mesh wasn't refined. The phonons were calculated directly at none of the wavevectors that would double the primitive cell, so an instability there could be missed."]}, "run_times": {"this_property": ["r²SCAN single point, 2 runs (14 atoms): 6 s (49 k-points) and 21 s (400 k-points) on 4 vCPUs.", "r²SCAN relaxation (14 atoms, 144 k-points, 4 steps): 7 s on 16 vCPUs (AMD EPYC).", "r²SCAN DFPT electron–phonon coupling with its ground state, Boltzmann resistivity and Eliashberg equations (14 atoms, 243 k-points, 9-point q-mesh, 4,608-point fine k- and q-mesh): 12 min on 60 vCPUs (AMD EPYC).", "Together these used 12 vCPU-hours."]}}